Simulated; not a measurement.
{"fragment": "AlHCl2", "formula": "AlHCl2", "face": "γ-TiAl(110)", "about": "Part of a network of reactions for the thermal atomic layer deposition of TiAl on itself. The slab was cut from the crystal at rev-vdW-DF2's lattice (a = 2.808, c = 4.064 Å), and is 8.4 Å thick, with its lowest 57% of atoms held and Al outermost. Its indices are those of the usual four-atom cell, whose a is √2 times that one. In rev-vdW-DF2 it had the lowest surface energy, by only 1 to 3%, of 8 endings of 5 low-index faces that aren't polar, each in its smallest cell, at chemical potentials midway between those of the film's equilibria with its two neighbouring solids. In rev-vdW-DF2's tests of this slab with Cl, CO and an adatom, a finer k-mesh than the energies' moved an energy of adsorption by up to 0.02 eV (1.3%), a wider cell (where the site was the same) by 0.02 eV (1.4%), and more held layers by 0.09 eV (6.0%), where the percentages are of those energies' mean size. The film is taken to be this form of the crystal, though it may grow in another, or be amorphous. The clean slab has no moment in rev-vdW-DF2, but r²SCAN+rVV10 has a magnetic state that is 5 meV an atom lower, which isn't used.", "method": "Plane-wave PAW DFT. rev-vdW-DF2 made the structures and vibrations, from starts that learned potentials proposed, and r²SCAN+rVV10, optB88-vdW and RPBE are single points on those structures. optB88-vdW is close kin to rev-vdW-DF2, so their agreement shows little, and RPBE has no dispersion, so it binds large fragments too weakly. A star marks what is adsorbed. Each fragment is alone in its cell on a clean face, where a film that grows is crowded and rough. Energies are electronic, with no zero-point energy unless they say so. The slab is Al48Ti36, with its lowest 48 atoms held, in a cell of 1.37 nm² by 25 Å, with a dipole correction. Its k-mesh is 2×2 shifted for structures and 3×3 for energies, which are extrapolated from a Gaussian smearing of 0.2 eV. Each energy had a search for lower electronic states. rev-vdW-DF2's also tested for a magnet, and the other methods have spin only where it found one. Free molecules and solids were relaxed in rev-vdW-DF2 too, in cells and meshes of their own, and each method has one cutoff for them and the slab. Atoms count as bonded within 1.22 times the sum of their covalent radii plus 0.1 Å, and hollows of different stacking aren't told apart. Wavenumbers are with the slab held still, so by the reduced mass the stretch of a bond to one of its atoms is too low, by up to about half where that atom is much the lighter.", "search": "The learned potential PET-MAD relaxed 112 starts, which were made by docking it at random sites. It then tried 64 changes to the lowest. Another learned potential relaxed 144 more starts. DFT relaxed 4 of the proposed structures.", "known_errors": ["Against 9 binding energies of H, O and small molecules on Ru, Rh and Ir, derived from measurements, the mean absolute error was 0.33 eV (29% of the mean size) in rev-vdW-DF2, 0.49 (43%) in r²SCAN+rVV10, 0.33 (29%) in optB88-vdW and 0.29 (25%) in RPBE. In rev-vdW-DF2, all of them were too strong. RPBE's error is mostly that of NH₃ and two alkanes, which it binds too weakly or not at all. In rev-vdW-DF2, 7 differences between them of over 0.2 eV (0.61 on average) were 25% off, and 100% had the right sign. So rev-vdW-DF2 missed our pass mark (0.2 eV and 25%, with differences under 50% off and 85% right in sign). Trends between faces are barely tested. No measured case had a halogen, a precursor or a large ligand, or was on Mo or a compound.", "In all 26 whole reactions that were checked against tabulated enthalpies (of metal halides, carbonyls and RuO₄), all four methods put the way from the gaseous precursor to the film too far uphill, by a mean 1.6 to 1.9 eV a molecule (47% to 57% of the mean size). Their spread doesn't show this error, and how it's shared among the steps is unknown.", "A random 75 early fragments were searched again, about three times as hard and from another seed. In rev-vdW-DF2 that found a state over 0.1 eV lower (3% of a mean formation energy) in 6 of them, by at most 0.8 eV. The larger ones among them had had about 50 to 65 starts on PET-MAD, where later ones have 112."], "first_starts_that_became_something_else_on_PET-MAD": {"AlCl2* + H*": 35, "AlHCl* + Cl*": 4}, "adsorption_energy_eV": {"reaction": "AlHCl2(g) → AlHCl2*", "rev-vdW-DF2": -1.96, "r²SCAN+rVV10": -2.17, "optB88-vdW": -1.93, "RPBE": -1.34, "range": "0.83 eV, 45% of their mean size (0.24 eV without RPBE)", "signs": "agree"}, "formation_energy_eV": {"reaction": "Al(solid) + 2 HCl(g) → AlHCl2* + 0.5 H2(g)", "rev-vdW-DF2": -3.63, "r²SCAN+rVV10": -3.85, "optB88-vdW": -3.84, "RPBE": -2.96, "range": "0.89 eV, 25% of their mean size (0.22 eV without RPBE)", "signs": "agree"}, "desorption": {"about": "Whole, by detailed balance with an ideal gas, assuming that every collision sticks with no barrier, on 15 sites a nm². It may react sooner. The adsorbate's atoms vibrate harmonically on a rigid slab, with imaginary modes and those under 50 cm⁻¹ raised to that, which understates the entropy of what is loosely bound.", "°C": [200, 300, 400], "rev-vdW-DF2_zero_point_change_on_adsorbing_eV": 0.03, "free_energy_of_adsorption_at_10_Pa_eV": {"rev-vdW-DF2": [-0.65, -0.38, -0.13], "r²SCAN+rVV10": [-0.86, -0.6, -0.34], "optB88-vdW": [-0.62, -0.35, -0.1], "RPBE": [-0.03, 0.23, 0.49]}, "log10_rate_constant_per_s": {"rev-vdW-DF2": [-3.0, 0.5, 2.9], "r²SCAN+rVV10": [-5.2, -1.4, 1.3], "optB88-vdW": [-2.6, 0.8, 3.1], "RPBE": [3.6, 5.9, 7.5], "range": [8.8, 7.3, 6.2], "range_without_RPBE": [2.6, 2.2, 1.8]}}, "in_rev-vdW-DF2": {"bonded": "Al to 4 Al and 1 Ti; Cl to 1 Al (×2); H to 1 Al", "bonds_to_the_slab_Å": {"Al1–Al(s)": [2.59, 2.83, 2.84, 3.14], "Al1–Ti(s)": [2.68], "Cl2–Al(s)": [2.6], "Cl3–Al(s)": [2.56], "H4–Al(s)": [1.75]}, "own_bonds_Å": {"Al1–Cl2": 2.24, "Al1–Cl3": 2.27, "Al1–H4": 1.77}, "bader_charge_e": -1.32, "bader_charges_e": {"Al1": 1.26, "Cl2": -0.85, "Cl3": -0.86, "H4": -0.87}, "work_function_eV": {"clean": 4.29, "with_it": 4.66}, "d_band_centre_of_the_bonded_atoms_when_clean_eV": 1.13, "largest_move_of_a_slab_atom_Å": 0.19, "wavenumbers_cm-1": "54 75 88 120 128 182 210 359 411 632 1163 1284", "poses_and_their_eV_above_it_on_the_structures_mesh": [["Al to 4 Al and 1 Ti; Cl to 1 Al (×2); H to 1 Al", 0.0], ["Al to 2 Al and 2 Ti; Cl to 1 Al (×2); H to 1 Ti", 0.07]], "structure_Å": "Al1 0.00 0.00 1.38; Cl2 -1.65 0.85 2.63; Cl3 1.05 -1.65 2.53; H4 1.33 1.10 1.77; Ti(s) -0.20 -0.28 -1.28; Al(s) 1.85 -1.72 0.10; Al(s) -2.24 -1.70 -0.02; Al(s) 1.94 1.18 0.14; Al(s) -2.29 1.12 0.12"}, "run_times": ["a search for a fragment's poses with the learned potential PET-MAD (88 atoms): 431 s on 16 vCPUs (AMD EPYC).", "relaxations with a learned potential, and not DFT (88 atoms): 16 s on one shared H100.", "rev-vdW-DF2 relaxation of a slab, 5 runs (84 to 88 atoms): 24 to 127 s each on 16 vCPUs (AMD EPYC, Intel Xeon).", "rev-vdW-DF2 single point on a slab, with a search for lower electronic states, 4 runs (84 to 88 atoms): 22 to 678 s each on 16 vCPUs (AMD EPYC, Intel Xeon).", "r²SCAN+rVV10 single point on a slab, with a search for lower electronic states, 2 runs (84 to 88 atoms): 85 to 177 s each on 16 vCPUs (AMD EPYC, Intel Xeon).", "optB88-vdW single point on a slab, with a search for lower electronic states, 2 runs (84 to 88 atoms): 35 to 45 s each on 16 vCPUs (AMD EPYC).", "RPBE single point on a slab, with a search for lower electronic states, 2 runs (84 to 88 atoms): 26 to 175 s each on 16 vCPUs (AMD EPYC, Intel Xeon).", "rev-vdW-DF2 force constants of an adsorbate by finite differences in the DFT code (88 atoms): 301 s on 16 vCPUs (AMD EPYC)."]}